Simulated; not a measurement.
{"formula": "C14H15F6IrO", "space_group": "P-1", "property": "Bader charges", "method": {"name": "r²SCAN+rVV10, with Bader's analysis of the density", "program": "our DFT code", "known_error": "In our tests on over 100 crystals, our DFT code's and VASP's mean charges of an element differed by 0.01 e in the median, and by about 0.3 e at most, in perchlorates, where our DFT code's match a calculation with all the electrons."}, "notes": ["Sites are numbered by element in the order of the structure's list, and are given only where an element's atoms differ by 0.05 e or more.", "A Bader charge is not an oxidation state: in a salt it's usually smaller, and in an alloy it also counts how the atoms share the space.", "Our own script averages the atoms' charges, and gives any maximum of the density on a bond between two like atoms of a non-metal or metalloid to those atoms.", "The values leave out spin–orbit coupling.", "The remaining notes are on the crystal's structure and ground state.", "In a crystal of molecules, the gap in r²SCAN+rVV10 was typically 35 to 45% narrower than by G₀W₀ in our tests."], "caution": "The crystal's structure or ground state is in some doubt; see the notes after the results.", "values": {"mean_charges_e": {"Ir": 0.64, "H": 0.04, "C": 0.28, "O": -1.2, "F": -0.67}, "charges_of_unlike_sites_e": {"C1": -0.1, "C2": -0.11, "C3": 0.99, "C4": 0.02, "C5": -0.01, "C6": -0.1, "C7": -0.11, "C8": -0.12, "C9": 0.0, "C10": 0.01, "C11": 0.0, "C12": 0.34, "C13": 1.22, "C14": 1.94}, "mean_basin_volumes_Å3": {"Ir": 21.6, "H": 6.6, "C": 8.6, "O": 19.8, "F": 14.9}}, "structure": {"cell": {"a": 7.962, "b": 8.319, "c": 11.482, "alpha": 82.58, "beta": 80.6, "gamma": 74.49}, "sites": [["Ir", "2i", 0.0705, 0.0907, 0.2319], ["H", "2i", -0.0909, 0.4075, 0.4453], ["H", "2i", -0.0422, 0.5778, 0.3497], ["H", "2i", 0.0507, 0.1656, 0.908], ["H", "2i", 0.1044, 0.361, 0.8913], ["H", "2i", 0.1986, 0.8851, 1.0023], ["H", "2i", 0.1286, 0.402, 0.3857], ["H", "2i", 0.2518, 0.1805, 0.9463], ["H", "2i", 0.3093, 0.6967, 0.5797], ["H", "2i", 0.2304, 0.5396, 0.1257], ["H", "2i", 0.3466, 0.873, 0.8693], ["H", "2i", 0.3804, 0.8093, 0.6736], ["H", "2i", 0.3566, 0.6968, 0.9732], ["H", "2i", 0.4425, 0.5882, 0.6874], ["H", "2i", 0.3423, 0.3599, 0.0509], ["H", "2i", 0.3411, 0.3577, 0.2053], ["C", "2i", -0.0268, 0.3627, 0.2618], ["C", "2i", 0.0269, 0.2771, 0.0709], ["C", "2i", -0.0092, 0.9507, 0.3537], ["C", "2i", -0.0068, 0.4412, 0.3664], ["C", "2i", 0.1126, 0.2434, 0.9479], ["C", "2i", 0.1419, 0.7482, 0.874], ["C", "2i", 0.1749, 0.6937, 0.757], ["C", "2i", 0.0971, 0.3453, 0.1545], ["C", "2i", 0.2668, 0.8049, 0.9323], ["C", "2i", 0.3352, 0.6976, 0.6698], ["C", "2i", 0.2623, 0.4026, 0.1329], ["C", "2i", 0.2958, 0.9484, 0.2037], ["C", "2i", 0.3935, 0.7877, 0.2652], ["C", "2i", 0.4791, 0.1862, 0.6541], ["O", "2i", 0.0751, 0.1226, 0.5679], ["F", "2i", 0.2832, 0.7056, 0.3354], ["F", "2i", 0.352, 0.1226, 0.7183], ["F", "2i", 0.4028, 0.3322, 0.5976], ["F", "2i", 0.4193, -0.0064, 0.1162], ["F", "2i", 0.4338, 0.9181, 0.4267], ["F", "2i", 0.5056, 0.3202, 0.815]], "relaxed_in": "r²SCAN+rVV10", "starting_structure": "a measured one from the Crystallography Open Database"}, "ground_state": {"method": "r²SCAN+rVV10", "program": "our DFT code", "energy_above_hull_meV_per_atom": 237, "magnetic_order": "none"}, "notes_on_the_results": {"notes": ["The basins leave out 3% of the cell, where the density is under 0.001 electrons per bohr³.", "The remaining notes are on the crystal's structure and ground state.", "The crystal's relaxation moved far from the starting structure.", "Its volume ends 9% smaller than in the measured structure from which it began. The calculation leaves out thermal and zero-point expansion."]}, "run_times": {"this_property": ["Our DFT code, r²SCAN+rVV10 single point with Bader charges (74 atoms, 60 k-points): 76 s on 16 vCPUs (Intel Xeon)."]}}